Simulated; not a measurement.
{"formula": "CoIrSb6", "space_group": "C2/m", "property": "refractive index and optical absorption", "method": {"name": "r²SCAN by independent particles, moved to HSE06's gap, without excitons, local fields, phonons or spin–orbit coupling", "program": "dft"}, "notes": ["Optical spectrum by independent particles, in the DFT code with r²SCAN, without excitons, local fields, phonons or spin–orbit coupling. Every transition is moved up by 0.36 eV, which makes the least direct gap 0.46 eV, as in HSE06. That is also its band gap.", "The remaining notes are on the crystal's structure and ground state.", "r²SCAN puts the magnetic metals Cr, Fe and Co too low in energy beside many of their compounds, so one that has been made can seem unstable, most of all where that element is among its competing phases.", "The ground state's two gaps alone don't show whether spin–orbit coupling has inverted the bands."], "caution": "Some of these results are doubtful; see the notes after them.", "structure": {"cell": {"a": 12.962, "b": 9.204, "c": 9.195, "beta": 134.78}, "sites": [["Co", "4e", 0.25, 0.25, 0], ["Ir", "4f", 0.25, 0.25, 0.5], ["Sb", "4i", 0.1526, 0, 0.3112], ["Sb", "4i", 0.1586, 0, 0.9919], ["Sb", "8j", 0.0064, 0.337, 0.6623], ["Sb", "8j", 0.163, 0.3442, 0.1572]], "relaxed_in": "r²SCAN", "starting_structure": "a calculated one from the Alexandria database"}, "values": {"refractive_index_at_589_nm": null, "onset_of_direct_absorption_at_1_per_μm_eV": null}, "ground_state": {"method": "r²SCAN", "program": "dft", "energy_above_hull_meV_per_atom": 7, "magnetic_order": "none"}, "notes_on_the_results": {"notes": ["The unshifted direct gap is under 0.15 eV. The dipoles grow as one over that gap, and a shift doesn't shrink them, so the absorption near the edge can be far too high. So none of the figures in these notes is given as a value.", "The transition across r²SCAN's least direct gap, at Γ, is allowed: its Kane energy 2|p|²/m is 1.10 eV, as a mean over polarisations. Another strong one lies only 0.10 eV higher, and isn't counted.", "Averaged over polarisations, absorption reaches 1 per μm (10⁴ cm⁻¹) at 0.65 eV, which is 0.18 eV above the band gap of 0.46 eV, and 10 per μm at 1.69 eV. At 589 nm (2.10 eV) it is 36 per μm.", "Some polarisation reaches 1 per μm at 0.48 eV, and at 0.91 eV all of them do, a spread of 0.43 eV. The first polarisation lies along a and the last nearly perpendicular to the ab plane, 88° apart.", "Up to 7 eV, the mean ε₂, smoothed by 0.1 eV, has a peak of 31 at 2.9 eV.", "With the ions held, the mean permittivity is 20.61 in the static limit, for a long-wave index of 4.54 and a birefringence of 0.132. At 589 nm the mean refractive index is 5.87 (5.68 along a, 5.96 along b and 5.98 perpendicular to the ab plane), with a birefringence of 0.298. That photon's energy lies above the direct gap, so the index there is the real part of a complex one, and can change fast with the wavelength. The mean index doesn't rise from 656 nm to 486, where it is 5.89 and 5.33, so it has no Abbe number.", "Sunlight (AM1.5G) offers 66.8 mA/cm² above the band gap of 0.46 eV, of which a film 500 nm thick on a mirror, with no reflection at its front, absorbs 58.1. With only the radiative loss of a perfect absorber with that gap, the film's efficiency would be 11.1%.", "The shift exceeds the gap that it corrects, so the strength of the absorption near the edge is uncertain. If p, d or f levels of Ir and Sb form a band edge, spin–orbit coupling mixes them, which can shrink the spread between polarisations.", "The remaining notes are on the crystal's structure and ground state.", "In r²SCAN, a gap as narrow as this crystal's is often half the real one, or less."], "on_the_method": {"known_error": "Our tests don't cover a spectrum that fails its checks."}}, "run_times": {"this_property": ["HSE06 single point with band energies, 2 runs (16 atoms, 45 k-points, bands at 5 k-points): 58 to 62 s each on 16 vCPUs (Intel Xeon).", "r²SCAN single point with independent-particle optics (16 atoms, 105 k-points, 216 bands, k·p interpolation between the k-points): 80 s on 16 vCPUs (AMD EPYC).", "r²SCAN single point with independent-particle optics (16 atoms, 105 k-points, 1 k-point for the optics, 41 empty bands): 28 s on 16 vCPUs (Intel Xeon).", "Together these used 61 vCPU-minutes."]}}